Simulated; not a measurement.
{"formula": "Mg2PdCuGe2", "space_group": "Ibam", "property": "Bader charges", "method": {"name": "r²SCAN, with Bader's analysis of the density", "program": "our DFT code", "known_error": "In our tests on over 100 crystals, our DFT code's and VASP's mean charges of an element differed by 0.01 e in the median, and by about 0.3 e at most, in perchlorates, where our DFT code's match a calculation with all the electrons."}, "notes": ["A Bader charge is not an oxidation state: in a salt it's usually smaller, and in an alloy it also counts how the atoms share the space.", "Our own script averages the atoms' charges, and gives any maximum of the density on a bond between two like atoms of a non-metal or metalloid to those atoms.", "Electrons between the atoms, as in an electride, count as an atom's unless the density has a maximum there."], "structure": {"cell": {"a": 5.697, "b": 12.497, "c": 5.746}, "sites": [["Mg", "8j", 0.2442, 0.1589, 0], ["Pd", "4a", 0, 0, 0.25], ["Cu", "4b", 0.5, 0, 0.25], ["Ge", "8j", 0.2389, 0.3769, 0]], "relaxed_in": "r²SCAN", "starting_structure": "a calculated one from the Alexandria database"}, "values": {"mean_charges_e": {"Mg": 1.59, "Pd": -0.88, "Cu": -0.28, "Ge": -1.02}, "mean_basin_volumes_Å3": {"Mg": 6.5, "Pd": 20.0, "Cu": 14.8, "Ge": 27.2}}, "ground_state": {"method": "r²SCAN", "program": "our DFT code", "energy_above_hull_meV_per_atom": 39, "magnetic_order": "none"}, "run_times": {"this_property": ["Our DFT code, r²SCAN single point with Bader charges (12 atoms, 432 k-points): 46 s on 4 vCPUs (AMD EPYC)."]}}